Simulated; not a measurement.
{"formula": "CaAu3Ga", "space_group": "Pa-3", "property": "relaxed structure and formation energy", "method": {"name": "r²SCAN", "program": "dft", "known_error": "On alloys and other crystals with few anions or none in our tests, it missed measured formation enthalpies by 0.05 eV per atom and volumes by 1.5% on average."}, "notes": ["A learned potential took the relaxation's first steps, and DFT finished it. No distortion of lower symmetry was looked for, except any that an order of spins or orbitals brings, so the crystal may be unstable against one.", "The values with spin–orbit coupling rest on a further run, with no atom moved. All the others leave it out.", "The hull is built from a list of measured and predicted phases of these elements, in the same method. Most of those were relaxed by a learned potential and then loosely by DFT, which in a few left the potential's cell as it was.", "In our tests the cohesive energies of 22 transition metals missed by 0.4 eV per atom on average, and a compound carries its elements' errors in proportion.", "The states at the Fermi level are averaged over about 0.1 eV.", "The formation energy is relative to fcc Ca, fcc Au and α-Ga.", "Our list of phases has no other structure of this formula, so none was compared."], "values": {"formation_energy_eV_per_atom": -0.614, "energy_above_hull_meV_per_atom": 0, "cohesive_energy_eV_per_atom": 3.65, "band_gap_eV": 0.0, "states_at_fermi_level_per_eV_per_atom": 0.32, "unenhanced_sommerfeld_coefficient_mJ_per_K2_per_mol_of_atoms": 0.76, "density_g_per_cm3": 11.97, "volume_Å3_per_atom": 19.44, "magnetic_order": "none", "formation_energy_with_spin_orbit_eV_per_atom": -0.62, "band_gap_with_spin_orbit_eV": 0.0, "states_at_fermi_level_with_spin_orbit_per_eV_per_atom": 0.32, "dimensions_of_bonding": 3, "is_polar": false, "nearest_neighbours_Å": {"Au–Ga": 2.58, "Ca–Au": 3.12}, "neighbours": {"Ca": "12 Au (6 at 3.12, 3 at 3.16 and 3 at 3.46 Å), 3 Ga at 3.27 Å and 1 Ca at 3.52 Å", "Au": "2 Ga at 2.58 and 2.71 Å, 6 Au (2 at 2.84, 2 at 3.04 and 2 at 3.39 Å) and 4 Ca (2 at 3.12, 1 at 3.16 and 1 at 3.46 Å)", "Ga": "6 Au (3 at 2.58 and 3 at 2.71 Å) and 3 Ca at 3.27 Å"}, "shortest_distances_of_other_pairs_Å": {"Ga–Ga": 3.7}, "lowest_mixture_of_other_formulas": [{"formula": "Ca3Au9Ga2", "space_group": "Pnnm", "share_of_atoms": 0.56, "formation_energy_eV_per_atom": -0.61, "structure_is_by_analogy": true}, {"formula": "Ca2Au6Ga3", "space_group": "R-3c", "share_of_atoms": 0.44, "formation_energy_eV_per_atom": -0.576, "structure_is_by_analogy": true}], "energy_above_that_mixture_meV_per_atom": -19}, "measured": ["Measured at an unlisted temperature: a = 9.088 Å (Lin and Corbett, Inorganic Chemistry, 2008; COD 4304962). The relaxed volume is 3.6% larger. In the measured cell, the relaxed fractional coordinates put every atom within 0.26 Å of its measured place.", "Measured: volume 18.77 Å³/atom (273 K, diffraction)."], "structure": {"cell": {"a": 9.196}, "sites": [["Ca", "8c", 0.1104, 0.1104, 0.1104], ["Au", "24d", 0.071, 0.7369, 0.1327], ["Ga", "8c", 0.384, 0.384, 0.384]], "relaxed_in": "r²SCAN", "before_relaxation": {"source": "a measured one from the Crystallography Open Database", "space_group": "Pa-3", "cell": {"a": 9.088}, "sites": [["Ca", "8c", 0.1059, 0.1059, 0.1059], ["Au", "24d", 0.0803, 0.7401, 0.1449], ["Ga", "8c", 0.4004, 0.4004, 0.4004]]}}, "notes_on_the_results": {"notes": ["The relaxed crystal is itself among the listed phases, one from the Materials Project, and the Materials Project or the COD lists a sample in its space group.", "No lower state came from starting with parallel spins."]}, "run_times": {"relaxation_and_ground_state": ["The learned potential PET-MAD, first guess at the structure, which DFT may not use (40 atoms): 12 s on 4 vCPUs (AMD EPYC).", "r²SCAN single point, 5 runs (40 atoms): from 10 s (54 k-points, light settings) to 66 s (54 k-points, spin-polarised, light settings) on 16 vCPUs, summing to 3.1 min.", "r²SCAN relaxation (40 atoms, 54 k-points, 7 steps): 1.9 min on 16 vCPUs (AMD EPYC).", "r²SCAN single point with band energies (40 atoms, 54 k-points, bands at 32 k-points): 74 s on 16 vCPUs (Intel Xeon).", "r²SCAN single point with density of states (40 atoms, 32 k-points, 256-point k-mesh for the density of states): 56 s on 16 vCPUs (Intel Xeon).", "r²SCAN+SOC single point with density of states (40 atoms, 32 k-points, 256-point k-mesh for the density of states): 26 min on 16 vCPUs (Intel Xeon).", "Together these used 8.8 vCPU-hours."]}}